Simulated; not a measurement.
{"formula": "UOF4", "space_group": "R3m", "property": "lattice thermal conductivity", "of": {"temperature_K": 300}, "method": {"name": "the phonons' Boltzmann equation with three-phonon, four-phonon and isotope scattering, and wave-like tunnelling between branches, on forces from r²SCAN", "program": "The DFT code, phono3py 4.13 and FourPhonon 1.3, with our own scripts for the force constants", "known_error": "In our tests near 300 K, some in PBEsol, crystals that were too anharmonic for this method or had imaginary modes came out at 0.3 to 4 times the measured value."}, "notes": ["An element's sites are numbered in the order in which the structure lists them.", "Wavevectors q are in the reciprocal axes of the conventional cell. After ≡ comes the shortest equivalent one.", "The vibrations are calculated without spin–orbit coupling, which can shift them with such heavy atoms.", "The remaining notes are on the crystal's structure and ground state.", "Where empty 5f levels set the gap, that in r²SCAN can be far narrower than a hybrid functional's, and we haven't tested it against measurement.", "With spin–orbit coupling a gap in r²SCAN is usually too narrow, so it needn't be nearer the real one than the gap without."], "caution": "Some of these results are doubtful; see the notes after them.", "values": {"conductivity_W_per_m_K": null}, "structure": {"cell": {"a": 13.348, "c": 5.68}, "sites": [["U", "9b", 0.1379, 0.8621, 0], ["O", "9b", 0.196, 0.804, 0.2012], ["F", "9b", 0.0748, 0.9252, 0.7718], ["F", "9b", 0.0774, 0.9226, 0.261], ["F", "18c", 0.0912, 0.3801, 0.7485]], "relaxed_in": "r²SCAN", "starting_structure": "a measured one from the Crystallography Open Database"}, "ground_state": {"method": "r²SCAN", "program": "dft", "energy_above_hull_meV_per_atom": 27, "magnetic_order": "none"}, "notes_on_the_results": {"notes": ["The conductivity isn't settled, since at 300 K the calculated widths of its phonons are on average 41.3% of their frequencies, counting none as over 100%, and we trust this perturbation theory only up to 8%. Without four-phonon scattering, whose calculated rates are unsure once they are so high, the mean width would be 15.0%. The fitted force constants give no imaginary phonon.", "The solution itself came to 0.95 W/(m K), as a mean over directions. That and the figures below may be far off, and count as no values. In our tests, crystals that were too anharmonic mostly came out at 0.4 to 0.9 times their measured conductivities, but CuI at 4 times. The force constants were fitted to the forces in 78 randomly displaced supercells, with Born charges found by perturbation theory with r²SCAN.", "By direction, the solution came to 0.89 W/(m K) in the plane of a and b, and 1.06 along c.", "The heat capacity is 2.14 MJ/(m³ K). In displacements as large as classical thermal motion's, the cubic forces are 19% of the harmonic ones. The strongest bonds set that figure, which says little of a loosely held atom. Over all the modes, most of which carry little heat, the phonons' widths are on average 41.3% of their frequencies, and would be 15.0% without four-phonon scattering. Four-phonon collisions make 49% of the scattering of those that carry the heat.", "Half of the heat is carried by phonons below 191 cm⁻¹, and nine tenths below 470, in a spectrum that reaches 924 and whose widest gap runs from 655 to 904. Half is carried by free paths of over 0.20 nm, in modes that hold 6.3% of the heat capacity. Half is carried by phonons that are faster than 1.4 km/s, and half by those that live longer than 0.13 ps. These medians follow whichever modes still carry the heat, so more scattering can raise them.", "By frequency, in steps of 100 cm⁻¹ from zero, the shares of the heat are 34, 18, 8, 10, 25 and 4%, with 1% above 600. By branch, counted from the lowest at each wavevector, the first 6 carry 8, 5, 4, 2, 1 and 0%, and the other 48 together 80%.", "These are the 8 modes with the largest shares of the heat on this mesh of 243 wavevectors, each with its number of equivalent wavevectors, its frequency, speed and lifetime, and their joint share: branch 1 at q = (1/3, 2/3, 1/3), ×6, 30 cm⁻¹, 1.7 km/s, 0.68 ps, 1.5%; branch 44 at q = (1/3, 1/3, 4/9), ×12, 420 cm⁻¹, 3.0 km/s, 0.14 ps, 1.3%; branch 2 at q = (2/3, 0, 4/9), ×6, 34 cm⁻¹, 2.0 km/s, 0.40 ps, 1.2%; branch 9 at q = (0, 2/3, 1/3), ×6, 64 cm⁻¹, 2.5 km/s, 0.23 ps, 1.1%; branch 1 at q = (1/3, 0, 2/9), ×6, 19 cm⁻¹, 1.8 km/s, 0.38 ps, 1.1%; branch 44 at q = (1/3, 1/3, 1/3), ×12, 425 cm⁻¹, 2.9 km/s, 0.11 ps, 1.1%; branch 43 at q = (1/3, 1/3, 2/9), ×12, 402 cm⁻¹, 2.9 km/s, 0.11 ps, 1.1%; branch 44 at q = (1/3, 1/3, 2/9), ×12, 435 cm⁻¹, 2.8 km/s, 0.12 ps, 1.0%. The modes nearest Γ also stand for the longer waves that the mesh misses, so their shares, and those of the lowest frequencies, depend on the mesh. The four-phonon rates are sampled at random, so the lifetime and share of a mode that is scattered mostly that way can be far off.", "It would be 19% higher without four-phonon scattering, the same with one isotope of each element, and the same by relaxation times, which treat every collision as resisting the flow. Tunnelling between modes gives 95% of it, or 0.90 W/(m K), which is left out of the shares of the heat above. In grains of 100 nm, whose walls scatter every phonon, it is 0.95 W/(m K), or 100% as much. That includes 0.90 W/(m K) of tunnelling, which was calculated again with the walls' scattering added to the modes' widths. Of the heat in those grains, tunnelling aside, half is carried below 191 cm⁻¹ and nine tenths below 470, and the lowest three branches carry 17%. With tunnelling, the conductivity within such a grain is 0.89 W/(m K) along a, 0.89 along b and 1.06 along c. Tunnelling isn't calculated again for the mean values without four-phonon scattering and with one isotope of each element, but is held at 0.90 W/(m K).", "By the fitted force constants, the lowest optical mode at Γ is 15 cm⁻¹, with 69% of its kinetic energy on F (46% on F2 and 21% on F1) and 25% on U; and the lowest mode of the waves that double the cell, at q = (0, 1/2, 1) ≡ (1/2, 1/2, 0), is 5 cm⁻¹, with 59% of its kinetic energy on F (38% on F2 and 19% on F1) and 37% on U. Under 40 cm⁻¹ the fit can be off by tens of cm⁻¹, and can hide a weak instability. A mode can be low because its atoms are heavy, so these shares needn't show which atom is held most loosely.", "At 300 K its phonons are strongly damped. Heat then also shifts their frequencies, which is left out, and can change the value by a third or more. The widths and the four-phonon share may be too high, and the conductivity too low, since the crystal has stiff bonds, with phonons up to 924 cm⁻¹, and where such bonds swing, as in a molecular ion, this method can overstate four-phonon scattering.", "In its harmonic spectrum, by frozen waves, a mode at Γ or on the zone's boundary is too soft, beside the calculation's noise, to be sure of its frequency or that it's real."]}, "run_times": {"this_property": ["Drawing of randomly displaced supercells: 2 s on 4 vCPUs (AMD EPYC).", "r²SCAN single point, 64 runs: from 8 s (90 atoms, 2 k-points) to 26 s (90 atoms, 2×2×2 k-mesh) on 16 vCPUs, summing to 16 min.", "r²SCAN single point, 18 runs: from 21 s to 27 s (both of those: 90 atoms, 1 k-point) on 4 vCPUs (AMD EPYC), summing to 7.3 min.", "r²SCAN DFPT permittivity and Born charges with their ground state (18 atoms, 80 k-points, 96-point k-mesh for the field's response in a reduced basis): 4.0 min on 16 vCPUs (AMD EPYC).", "phono3py and FourPhonon, phonon Boltzmann transport with three-phonon scattering and randomly sampled four-phonon processes, after a fit of force constants to given forces (18 atoms, 243 three-phonon q-points): 3.0 min on 16 vCPUs (Intel Xeon).", "Together these used 6.5 vCPU-hours."]}}